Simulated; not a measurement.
{"formula": "C3H9B3Cl9N3Si3", "space_group": "R3c", "property": "Bader charges", "method": {"name": "r²SCAN+rVV10, with Bader's analysis of the density", "program": "our DFT code", "known_error": "In our tests on over 100 crystals, our DFT code's and VASP's mean charges of an element differed by 0.01 e in the median, and by about 0.3 e at most, in perchlorates, where our DFT code's match a calculation with all the electrons."}, "notes": ["Sites are numbered by element in the order of the structure's list, and are given only where an element's atoms differ by 0.05 e or more.", "A Bader charge is not an oxidation state: in a salt it's usually smaller, and in an alloy it also counts how the atoms share the space.", "Our own script averages the atoms' charges, and gives any maximum of the density on a bond between two like atoms of a non-metal or metalloid to those atoms.", "The remaining notes are on the crystal's structure and ground state.", "In a crystal of molecules, the gap in r²SCAN+rVV10 was typically 35 to 45% narrower than by G₀W₀ in our tests."], "structure": {"cell": {"a": 16.806, "c": 11.931}, "sites": [["Si", "18b", 0.0162, 0.2253, 0], ["B", "18b", 0.002, 0.0873, 0.8501], ["C", "18b", 0.0043, 0.1825, 0.8564], ["N", "18b", 0.0846, 0.002, 0.3493], ["H", "18b", 0.0627, 0.2362, 0.8098], ["H", "18b", 0.1455, 0.0038, 0.3509], ["H", "18b", 0.1553, 0.4303, 0.4891], ["Cl", "18b", 0.029, 0.3534, 0.007], ["Cl", "18b", 0.0967, 0.5355, 0.2403], ["Cl", "18b", 0.1947, 0.4338, 0.7629]], "relaxed_in": "r²SCAN+rVV10", "starting_structure": "a measured one from the Crystallography Open Database"}, "values": {"mean_charges_e": {"Si": 2.96, "B": 2.22, "C": -1.48, "N": -1.91, "H": 0.18, "Cl": -0.77}, "charges_of_unlike_sites_e": {"H1": 0.06, "H2": 0.41, "H3": 0.06}, "mean_basin_volumes_Å3": {"Si": 4.5, "B": 2.4, "C": 15.0, "N": 18.6, "H": 5.8, "Cl": 33.4}}, "ground_state": {"method": "r²SCAN+rVV10", "program": "our DFT code", "energy_above_hull_meV_per_atom": 59, "magnetic_order": "none"}, "notes_on_the_results": {"notes": ["The basins leave out 3% of the cell, where the density is under 0.001 electrons per bohr³.", "The remaining notes are on the crystal's structure and ground state.", "Its volume ends 7% smaller than in the measured structure from which it began. The calculation leaves out thermal and zero-point expansion."]}, "run_times": {"this_property": ["Our DFT code, r²SCAN+rVV10 single point with Bader charges (60 atoms, 54 k-points): 66 s on 16 vCPUs (Intel Xeon)."]}}